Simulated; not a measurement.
{"material": "amorphous Sn₄₅Si₂₉Ga₂₆ oxide", "nominal_atomic_percent": {"Ga": 9.06, "O": 65.16, "Si": 10.1, "Sn": 15.68}, "how_its_cells_were_made": "The learned potential PET-MAD-S 1.6 cooled 6 melts of about 100 atoms (starting temperature 3500 to 4100 K) at 77 to 89 K/ps, with its pressure corrected to DFT's, to 45% of their starting temperature, and then to 300 K in a few ps. VASP, in r²SCAN+rVV10 without spin, then relaxed each glass's atoms and volume at 0 K. Springs kept the hot anions from pairing. So fast a quench leaves more disorder than a real glass has, and the composition may really crystallise or unmix.", "cell": "Number 2 of 6. One cell's values scatter about the glass's.", "atoms_in_the_cell": {"Ga": 8, "O": 64, "Si": 10, "Sn": 16}, "structure": {"method": "A learned potential's quench, last relaxed in r²SCAN+rVV10 by our DFT code.", "cubic_cell_side_angstrom": 10.822, "positions_angstrom": {"Ga": [[8.47, 5.67, 2.82], [1.6, 8.87, 1.01], [9.04, 8.07, 7.74], [1.2, 6.84, 7.56], [3.9, 5.14, 3.11], [0.43, 10.07, 9.19], [8.17, 4.29, 10.29], [1.92, 10.31, 6.67]], "O": [[2.43, 3.04, 8.32], [10.31, 0.79, 10.01], [6.6, 0.35, 10.24], [4.86, 7.23, 9.82], [7.6, 8.02, 9.23], [1.56, 8.91, 7.96], [6.66, 6.03, 3.75], [8.2, 4.24, 1.48], [3.21, 0.86, 7.07], [8.51, 9.58, 1.0], [0.51, 10.67, 1.72], [4.71, 8.27, 3.96], [3.06, 6.95, 7.61], [10.03, 8.68, 9.21], [8.71, 1.58, 1.44], [0.85, 5.76, 8.97], [4.29, 2.9, 6.18], [8.31, 9.07, 6.34], [0.98, 5.13, 0.68], [8.94, 6.34, 4.55], [1.52, 10.22, 4.9], [9.53, 10.72, 3.87], [6.27, 2.3, 1.69], [7.39, 3.94, 5.9], [7.64, 2.69, 9.63], [7.4, 8.66, 3.91], [4.61, 9.79, 8.89], [2.72, 7.48, 0.13], [2.12, 4.98, 3.04], [4.21, 1.05, 3.03], [0.68, 0.47, 7.77], [10.58, 7.44, 6.63], [5.33, 5.16, 7.49], [0.94, 5.18, 5.98], [5.8, 7.67, 6.61], [3.66, 9.42, 6.25], [6.88, 0.32, 3.2], [10.45, 3.35, 7.5], [5.61, 9.38, 1.72], [2.4, 8.98, 2.65], [3.73, 3.08, 1.42], [10.65, 8.14, 1.09], [2.05, 7.52, 4.91], [4.92, 2.26, 9.6], [7.92, 2.99, 3.65], [1.94, 9.8, 10.29], [6.79, 5.39, 10.07], [6.37, 1.12, 7.8], [9.95, 3.51, 5.04], [4.2, 5.7, 4.88], [4.97, 3.66, 3.56], [3.53, 5.02, 10.33], [10.47, 5.51, 2.93], [0.09, 8.29, 3.77], [9.45, 5.94, 10.4], [0.34, 3.05, 2.25], [5.91, 10.62, 5.43], [4.62, 6.29, 1.68], [8.07, 6.5, 7.22], [1.63, 2.66, 5.89], [1.6, 2.17, 10.57], [7.91, 7.05, 1.62], [8.39, 1.46, 5.81], [10.2, 3.64, 10.1]], "Si": [[4.78, 2.46, 2.46], [6.42, 1.69, 9.33], [8.43, 2.92, 5.19], [0.34, 3.65, 6.1], [3.98, 6.4, 0.12], [7.81, 2.78, 2.09], [0.81, 4.59, 2.2], [1.63, 8.88, 4.06], [0.05, 5.17, 10.19], [2.93, 2.47, 6.86]], "Sn": [[3.22, 8.49, 9.15], [5.0, 10.68, 7.21], [3.95, 7.48, 5.82], [0.06, 6.52, 4.79], [7.04, 0.06, 1.23], [7.44, 7.33, 5.45], [0.42, 2.2, 8.84], [9.9, 9.49, 2.46], [6.39, 6.49, 8.5], [3.35, 3.1, 10.27], [8.89, 7.85, 10.75], [5.07, 10.22, 3.62], [5.49, 4.35, 5.74], [6.15, 7.59, 2.55], [7.94, 10.55, 4.98], [10.81, 1.59, 0.99]]}}, "density": {"method": "The volume that VASP's r²SCAN+rVV10 gave after the learned potential's quench.", "known_error": "It was 4% from the measured density (root mean square) in 45 oxide glasses and dense films.", "g_per_cm3": 4.93}, "thermal_conductivity": {"method": "Calculated by the harmonic theory of Allen and Feldman, in r²SCAN+rVV10 without spin, by our plane-wave PAW DFT code. That relaxed the cell's atoms again at its volume, to 0.003 eV/Å, and found its force constants by perturbation theory, at 500 eV and Γ. They were interpolated to 4×4×4 wavevectors, with the long-ranged forces of the Born charges. A mode's diffusivity sums its couplings to the others by the heat flux, and we gave that sum's delta function a Gaussian's standard deviation of 1.3 meV, which is four spacings of the lower half of the modes. The modes have Bose–Einstein statistics, and the structure is frozen at every temperature. Anharmonicity, the long free paths of sound waves, any electrons' heat and a film's interfaces are left out.", "known_error": "It usually reads low, and it failed its check on films. For about 55 bulk oxide glasses at room temperature, it gave a median 0.8 of the measured value, and 0.65 to 1.1 for eight in ten. About a quarter of those were measured as diffusivities, which we multiplied by our own heat capacities. For 19 oxide and nitride films the median was 0.8 too, but that range was 0.5 to 1.6, and it predicted the changes between one laboratory's films no better than assuming none. In–Zn and In–Ga–Zn oxides read 0.45 to 0.75, and no oxide of Hf or Zr could be checked. Other temperatures are nearly unchecked, and the cold values can be much lower still, as Si₃N₄'s was at 100 K.", "at_300_k_w_per_m_k": 0.654, "along_x_y_and_z_at_300_k_w_per_m_k": [0.645, 0.626, 0.691], "by_temperature_w_per_m_k": {"100 K": 0.379, "150 K": 0.492, "200 K": 0.567, "250 K": 0.618, "300 K": 0.654, "400 K": 0.7, "500 K": 0.727, "600 K": 0.743}}, "dielectric_response": {"method": "Perturbation theory in r²SCAN+rVV10 by our DFT code, on a shifted 2×2×2 mesh, with the ions' part from the harmonic modes at Γ. One soft mode can dominate that part in a cell.", "known_error": "These weren't themselves checked against measurements. In 356 oxide cells both constants were a median 2% above those of a method in VASP, whose static constant erred by about 25% against measured oxides. That one was 1.6 to 1.8 times too high for five of nine films with much La or Zr, and only 0.4 to 0.6 of the four highest measured constants, those of Nb₂O₅, SrTa₂O₆, LaLuO₃ and a bismuth borate.", "electronic_dielectric_constant": 3.36, "static_dielectric_constant": 11.3, "mean_born_charges_e": {"Ga": 3.03, "O": -1.88, "Si": 3.42, "Sn": 3.88}}, "run_times": ["r²SCAN+rVV10 relaxation, perturbation theory with a field and Allen–Feldman sums in our DFT code (98 atoms): 554 s on 16 vCPUs (AMD EPYC)."]}